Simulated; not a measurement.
{"formula": "K2Li2PdO4", "space_group": "C2/m", "property": "effective masses", "method": {"name": "r²SCAN without spin–orbit coupling or phonons, as the bare bands' conductivity masses, averaged over each edge's carriers at 300 K", "program": "The DFT code and BoltzTraP2 26.3.1"}, "notes": ["A carrier's mass is the harmonic mean over directions.", "The distance to the next band is the least at one k-point, among the states within 0.1 eV of the edge.", "Values are capped at 50 mₑ. A heavier mass is only rough, and the interpolation's noise can make it far too light.", "Coordinates of k are in the reciprocal axes of the conventional cell.", "The remaining notes are on the crystal's structure and ground state.", "In our tests on compounds of Rh, Ir, Pd, Pt or Au with oxygen or a halogen, the gap in r²SCAN was typically 30 to 50% narrower than HSE06's, which may itself be too wide."], "caution": "Some of these results are doubtful; see the notes after them.", "structure": {"cell": {"a": 11.755, "b": 3.228, "c": 5.978, "beta": 108.87}, "sites": [["K", "4i", 0.1372, 0, 0.5521], ["Li", "4i", 0.3213, 0, 1.0014], ["Pd", "2a", 0, 0, 0], ["O", "4i", 0.1858, 0, 0.1469], ["O", "4i", 0.4842, 0, 0.205]], "relaxed_in": "r²SCAN", "starting_structure": "a calculated one from the Alexandria database"}, "values": {"electron_mass_mₑ": 4.0, "electron_masses_by_direction_mₑ": {"along c": 1.9, "along b": 4.8, "normal to the bc plane": "over 50"}, "electron_density_of_states_mass_mₑ": 9.1, "effective_density_of_conduction_states_at_300_K_per_cm3": 6.8e+20, "conduction_bottom_at": "near k = (0.06, 0.47, −0.5)", "distance_to_the_next_conduction_band_eV": 0.96, "hole_mass_mₑ": 5.0, "hole_masses_by_direction_mₑ": {"at 3° from a": 3.0, "along b": 6.1, "at 3° from the normal to the ab plane": 10}, "hole_density_of_states_mass_mₑ": 11, "effective_density_of_valence_states_at_300_K_per_cm3": 9e+20, "valence_top_at": "zone-boundary point k = (1, 0, 0)", "distance_to_the_next_valence_band_eV": 0.0}, "ground_state": {"method": "r²SCAN", "program": "dft", "energy_above_hull_meV_per_atom": 0, "magnetic_order": "none"}, "notes_on_the_results": {"notes": ["Electrons, whose edge lies at a point near k = (0.06, 0.47, −0.5): 1.85 mₑ along c, 4.82 along b and 690 normal to the bc plane, with a harmonic mean of 4.01. Their density-of-states mass, with all bands and valleys, is 9.06 mₑ. At the edge's own wavevector, the next band lies 1.19 eV higher. Among the states within 0.1 eV of the edge, that vertical distance falls to about 0.96 eV.", "HSE06 puts the conduction bottom at zone-boundary point k = (0.5, 0.5, −0.5), so the electrons' masses may differ from these.", "HSE06 puts the valence top near k = (1, 0.17, 0), so the holes' masses may differ from these.", "The gap of these bands, 1.26 eV, is well under HSE06's with spin–orbit coupling, 2.58, so their edges may be other states than the real ones, or have other shapes."], "on_the_method": {"known_error": "We have no test on bands as narrow as its electrons' and holes', whose masses depend strongly on the functional, and whose real carriers often hop as small polarons."}}, "run_times": {"this_property": ["r²SCAN single point with band energies, 3 runs (9 atoms, 96 k-points): from 6 s (bands at 2 k-points) to 15 s (bands at 144 k-points) on 4 vCPUs (Intel Xeon), summing to 32 s.", "r²SCAN single point with band energies, 3 runs (9 atoms, 96 k-points): from 9 s (bands at 300 k-points) to 16 s (bands at 320 k-points) on 16 vCPUs (Intel Xeon), summing to 34 s.", "BoltzTraP2, band interpolation and Boltzmann transport (9 atoms, 3 bands, 511 irreducible k-points): 12 s on 4 vCPUs (AMD EPYC).", "Together these used 12 vCPU-minutes."]}}